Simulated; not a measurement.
{"formula": "FeNiPt6", "space_group": "P4/mmm", "property": "magnetic moments under pressure", "method": {"name": "r²SCAN, from cells of slightly less and more volume with the shape and atoms relaxed, at 0 K", "program": "dft", "known_error": "In our tests of r²SCAN on three strongly magnetic metals, the net moment's fall with pressure was within 12% of the measured one in two of them, but three times too small in YFe₂, and in 29 crystals whose d ln m/d ln V was 1 or more, another meta-GGA found no magnetic order in half, and typically differed by a factor of two in the rest."}, "notes": ["The values leave out spin–orbit coupling.", "The remaining notes are on the crystal's structure and ground state.", "r²SCAN puts the magnetic metals Cr, Fe and Co too low in energy beside many of their compounds, so one that has been made can seem unstable, most of all where that element is among its competing phases.", "r²SCAN can give a metal moments that are too large, or that the real one lacks, and can choose the wrong order."], "caution": "Some of these results are doubtful; see the notes after them.", "structure": {"cell": {"a": 3.873, "c": 7.717}, "sites": [["Fe", "1a", 0, 0, 0], ["Ni", "1b", 0, 0, 0.5], ["Pt", "1c", 0.5, 0.5, 0], ["Pt", "1d", 0.5, 0.5, 0.5], ["Pt", "4i", 0, 0.5, 0.2491]], "relaxed_in": "r²SCAN", "starting_structure": "a calculated one from the Materials Project"}, "values": {"log_moment_slope_with_log_volume": 0.96, "hydrostatic_bulk_modulus_GPa": 244}, "ground_state": {"method": "r²SCAN", "program": "dft", "energy_above_hull_meV_per_atom": 17, "magnetic_order": "ferromagnetic"}, "notes_on_the_results": {"notes": ["With 2% less and more volume (steps of 0.02 in ln V), and the shape and atoms relaxed, in the same magnetic order, the pressure changes by +5.15 and −4.63 GPa, which is a bulk modulus of 244 GPa. Each 1% of volume changes a by 0.33% and c by 0.34%.", "The integral of the spin density's size, which is 0.84 μB per atom, changes by −1.99% when squeezed and by +1.86% when stretched, so d ln m/d ln V is 0.96. The net moment changes by −0.118 and +0.109 μB per formula unit.", "Its elastic constants didn't settle whether the structure is mechanically stable, and these results are for it with its symmetry kept."]}, "run_times": {"this_property": ["r²SCAN relaxation in a fixed cell, 7 runs (8 atoms, 810 k-points, spin-polarised): from 11 s (1 step) to 25 s (3 steps) on 16 vCPUs (AMD EPYC), summing to 2.1 min."]}}